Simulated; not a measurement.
{"title": "First ligand exchange, on hydroxylated anatase TiO₂(001), with 4.7 terminal OH per nm²: ZrCl₄ binds at O–H and loses Cl as HCl", "sort": "first ligand exchange", "process": "Steps of this sort occur in a precursor's half-cycle of atomic layer deposition. These molecules and this surface are one of many combinations that were calculated for comparison, and need not be a working process.", "equation": "O–H* + ZrCl₄ → O–ZrCl₃* + HCl", "notation": "A star marks what is bound to the surface.", "surface": "hydroxylated anatase TiO₂(001), with 4.7 terminal OH per nm²", "molecules": ["ZrCl₄, zirconium tetrachloride", "HCl, hydrogen chloride"], "series": [{"series": "on several surfaces: ZrCl₄ binds at X–H and loses Cl as HCl", "what_changes": "the surface", "here": "hydroxylated anatase TiO₂(001), with 4.7 terminal OH per nm²"}, {"series": "on hydroxylated anatase TiO₂(001), with 4.7 terminal OH per nm²: MCl₄ binds at O–H and loses Cl as HCl", "what_changes": "the central atom M", "here": "Zr"}, {"series": "on hydroxylated anatase TiO₂(001), with 4.7 terminal OH per nm²: ZrL₄ binds at O–H and loses L as HL", "what_changes": "the ligand L", "here": "Cl"}], "method": {"slab": "The slab was cut from the bulk crystal, with 4 trilayers, of which the lowest 2 are held. Split water has opened every third row of its Ti–O–Ti bridges, at places that were sought with the learned potential PET-MAD and ranked in r²SCAN+rVV10. Its back has the same ending, which is held too. The cell has r²SCAN+rVV10's own lattice constants. The spacing of the opened rows is this cell's, and the slab leaves out the real clean face's reconstruction. One OH in six gives no hydrogen bond. For this record DFT relaxed all but the 63 held atoms of the slab's 126 (Ti₃₆H₁₂O₇₈), in a periodic cell of 11.33 by 11.33 Å at 90° (1.28 nm²) that is 27.5 Å high.", "dft": "Plane-wave PAW DFT in our DFT code, with a cutoff of 540 eV (around which the plane waves fade out), a 2×2 mesh of k-points shifted from Γ by 0.5 and 0.5 of a step, Gaussian smearing of 0.01 eV and a dipole correction. Each gas is one molecule in a box, at the same cutoff. Structures were converged on r²SCAN+rVV10's own forces, to 0.03 eV/Å unless a doubt says otherwise, by our optimiser, in which a learned potential only chooses the next point. Each energy is then a single point with a search for lower electronic states, magnetic ones included. The values in HSE06-D3(BJ), rev-vdW-DF2, RPBE and ωB97M-V are such single points on r²SCAN+rVV10's structures, and not those methods' own minima or saddles. RPBE has no dispersion term, so can put a state that dispersion binds, as it does a large adsorbed molecule, far too high. The values on a finer k-mesh are single points on the same structures. VASP 6.6.1 repeated r²SCAN+rVV10's single points, with its own PAW datasets and a cutoff of 600 eV.", "search": "Paths were searched with the potential PET-MAD (PET-MAD-S 1.6, learned from r²SCAN without spin), with D3(BJ) added. From 26 choices of reacting atoms it relaxed 198 poses with the bonds half made, tried to climb from 34 of them to saddles, and drove the bonds from 20 other starts, and found 19 paths, repeats included. The choices were of these sorts: at an OH bonded to one Ti, with that group's own hydrogen; at an OH bonded to one Ti, with the proton of a neighbour, an OH bonded to one Ti; at an OH bonded to one Ti, with that group's own hydrogen, from a start that also touches an OH bonded to one Ti; at an OH bonded to one Ti, with that group's own hydrogen, from a start that also touches an O atom bonded to three Ti. A second learned potential made 167 further searches for saddles and relaxed 200 poses of the adsorbed gas. 8 of the lowest paths were then tried in DFT. The record gives one that runs downhill from the gas if there is one, and otherwise the lowest, preferring those without side reactions. Each saddle has a negative curvature in DFT, and was followed down on both sides. A lower path, or another reaction altogether, may exist. Any barrier between the gas and the path's start wasn't searched for in DFT.", "zero_point_terms": "They are harmonic, from the vibrations of 11 atoms at and around the reacting bonds, with all the others held. Each is for r²SCAN+rVV10's own states, and needn't suit a method whose value is between others.", "warnings": "The optimiser's points go through the program's interface for dynamics, which can warn of a trajectory's energy whenever the search jumps to an unrelated structure. A real change of electronic state at a given structure shows against its single point, and is then listed as a doubt."}, "known_errors": ["This sort of step missed our check against measurements. Against 4 measured apparent activation energies, of silanes with silica's OH and of water with Al–CH₃, with zero-point terms added, r²SCAN+rVV10 was off by 0.27 eV on average (31% of their mean size), and too low in 2. On the same structures the error was 0.26 eV (30%) in HSE06-D3(BJ), 0.28 eV (33%) in rev-vdW-DF2, 0.48 eV (56%) in RPBE. Of 5 differences over 0.3 eV between those cases, r²SCAN+rVV10 had the right sign in 3, and was off by 0.45 eV (55%) on average. One reference was measured in supercritical CO₂, and one is our slope through two measured rates. No barrier of a metal precursor, or on a nitride, was checked. As a rough test of energies, one molecule's ligand exchanges in r²SCAN+rVV10 released this share of a whole cycle's measured heat, which includes the film's condensation: 72% for Al₂O₃.", "In 97 random steps of this kind, searched with one potential, a second search with twice the tries found a path more than 0.1 eV lower, or one with no barrier, in 16, where barriers averaged 0.9 eV. Three slower ones hadn't ended, and neither search can find a mechanism that wasn't among its routes.", "On our structures, mostly of non-metals, VASP's single points repeated 133 of r²SCAN+rVV10's barriers to 0.008 eV on average (1% of their mean size), and 159 reaction energies to 0.012 eV (1%). A finer k-mesh moved such values by under 0.01 eV on average (under 1%), and by 0.17 eV at most.", "Energies are electronic ones, extrapolated to no smearing, with no zero-point, thermal or entropy terms and no spin–orbit coupling. They hold for this slab and coverage, and the slab's size wasn't varied for this case."], "doubts": ["Some of these results are doubtful; see the notes after them."], "reacting_bonds": {"site_and_mechanism": "at an OH bonded to one Ti, with that group's own hydrogen, from a start that also touches an O atom bonded to three Ti (as the search began, since a pair that it drew together doesn't meet on the path)", "bonds_to_form": ["H120–Cl128", "Zr127–O117"], "bonds_to_break": ["O117–H120"], "pairs_that_the_search_drew_together": ["Zr127–O95"], "bonds_free_to_break_or_stay": ["Zr127–Cl128"]}, "outcome": "One saddle was found on the path. After that the atoms had to be dragged into the product's bonding, and fell out of it when they were let go, so the path's end is no minimum.", "values": [{"quantity": "barrier", "definition": "The energy of the saddle less that of the adsorbed complex. The path itself starts 0.43 eV above the latter, and no barrier between those two was calculated. In RPBE, another of the path's saddles or minima gives a larger value, which is the one given.", "eV": {"r²SCAN+rVV10": 1.23, "HSE06-D3(BJ)": 1.05, "rev-vdW-DF2": 0.88, "RPBE": 0.44, "ωB97M-V": 1.46, "r²SCAN+rVV10 on a finer k-mesh": 1.23, "r²SCAN+rVV10 in VASP": 1.21}, "agreement": "The slab's 4 methods with dispersion span 0.58 eV, or 47% of r²SCAN+rVV10's value.", "zero_point_term_to_add_eV": {"r²SCAN+rVV10": -0.11}}, {"quantity": "saddle's energy from the gas", "definition": "The energy of the saddle less that of the reactants apart. It's negative where the saddle lies below the gas's level.", "eV": {"r²SCAN+rVV10": -0.64, "HSE06-D3(BJ)": -0.78, "rev-vdW-DF2": -0.37, "RPBE": 1.03, "ωB97M-V": -0.57, "r²SCAN+rVV10 on a finer k-mesh": -0.64, "r²SCAN+rVV10 in VASP": -0.64}, "agreement": "The slab's 4 methods with dispersion agree on the sign, and span 0.41 eV, or 64% of r²SCAN+rVV10's value. RPBE, without dispersion, has the opposite sign to r²SCAN+rVV10.", "zero_point_term_to_add_eV": {"r²SCAN+rVV10": -0.07}}, {"quantity": "largest rise", "definition": "Each method's own largest rise from one state to a later one, between the reactants and the products, among the states that it calculated. In r²SCAN+rVV10 it's from the adsorbed complex to the products apart.", "eV": {"r²SCAN+rVV10": 1.24, "HSE06-D3(BJ)": 1.05, "rev-vdW-DF2": 0.88, "RPBE": 1.08, "ωB97M-V": 1.46, "r²SCAN+rVV10 on a finer k-mesh": 1.24, "r²SCAN+rVV10 in VASP": 1.21}, "agreement": "The slab's 4 methods with dispersion span 0.58 eV, or 47% of r²SCAN+rVV10's value.", "zero_point_term_to_add_eV": {"r²SCAN+rVV10": -0.15}}, {"quantity": "adsorption energy", "definition": "The energy of the adsorbed complex less that of the reactants apart. It's negative where the gas binds, before it reacts. Places near the reacting sites were searched, and DFT also began from the lowest pose of a separate search over the whole face.", "eV": {"r²SCAN+rVV10": -1.87, "HSE06-D3(BJ)": -1.83, "rev-vdW-DF2": -1.24, "RPBE": 1.08, "ωB97M-V": -2.03, "r²SCAN+rVV10 on a finer k-mesh": -1.87, "r²SCAN+rVV10 in VASP": -1.85}, "agreement": "The slab's 4 methods with dispersion agree on the sign, and span 0.79 eV, or 42% of r²SCAN+rVV10's value. RPBE, without dispersion, has the opposite sign to r²SCAN+rVV10.", "zero_point_term_to_add_eV": {"r²SCAN+rVV10": 0.04}}, {"quantity": "reaction energy", "definition": "The energy of the products apart less that of the reactants apart. It's negative where the step releases energy. The surface after was relaxed from this path's end, and may not be in its lowest form.", "eV": {"r²SCAN+rVV10": -0.63, "HSE06-D3(BJ)": -0.83, "rev-vdW-DF2": -0.43, "RPBE": 0.53, "ωB97M-V": -0.77, "r²SCAN+rVV10 on a finer k-mesh": -0.63, "r²SCAN+rVV10 in VASP": -0.64}, "agreement": "The slab's 4 methods with dispersion agree on the sign, and span 0.40 eV, or 63% of r²SCAN+rVV10's value. RPBE, without dispersion, has the opposite sign to r²SCAN+rVV10.", "zero_point_term_to_add_eV": {"r²SCAN+rVV10": -0.11}}, {"quantity": "reaction energy to the lowest product found", "definition": "The same equation's energy, to the lowest product of a separate search over sites and conformers, which a learned potential proposed and DFT relaxed. No path to that product was calculated. This case's series take this value. Its route or site, before it relaxed: at an OH bonded to one Ti, with the proton of a neighbour, an OH bonded to one Ti. In it O116 is bonded to H126, Ti105 and Zr127; O123 is bonded to Ti106 and Zr127; H126 is bonded to O116; Zr127 is bonded to O123, O116, Cl130, Cl131 and Cl129.", "eV": {"r²SCAN+rVV10": -0.74, "HSE06-D3(BJ)": -0.97, "rev-vdW-DF2": -0.58, "RPBE": 0.05, "ωB97M-V": -0.91, "r²SCAN+rVV10 on a finer k-mesh": -0.74, "r²SCAN+rVV10 in VASP": -0.76}, "agreement": "The slab's 4 methods with dispersion agree on the sign, and span 0.39 eV, or 53% of r²SCAN+rVV10's value. RPBE, without dispersion, has the opposite sign to r²SCAN+rVV10."}], "rate_constants": {"about": "log₁₀ of rates in s⁻¹ over one saddle at one site, by harmonic transition-state theory. Each takes its method's energies, and r²SCAN+rVV10's quantum vibrations of the atoms that the zero-point terms cover, with those under 50 cm⁻¹ raised to that. The spread is that of the methods with dispersion. It isn't the whole error, since tunnelling, other paths, anharmonic motion and the other atoms' entropy are left out. None is given where a barrier is too low for the theory, or from a molecule that the method binds by under 3kT. They haven't been checked against measurements, and aren't rates of growth or etching.", "tables": [{"of": "From the gas over the saddle. It's for a free site and an ideal gas at 1 Torr, and holds while adsorbed molecules mostly desorb again. None is given where they would mostly fill the site.", "rates": [{"celsius": 200, "log10_per_second": {"r²SCAN+rVV10": null, "HSE06-D3(BJ)": null, "rev-vdW-DF2": 4.1, "RPBE": -10.8, "ωB97M-V": null}}, {"celsius": 300, "log10_per_second": {"r²SCAN+rVV10": null, "HSE06-D3(BJ)": null, "rev-vdW-DF2": 3.4, "RPBE": -8.8, "ωB97M-V": null}}, {"celsius": 400, "log10_per_second": {"r²SCAN+rVV10": null, "HSE06-D3(BJ)": null, "rev-vdW-DF2": 3.0, "RPBE": -7.5, "ωB97M-V": null}}]}, {"of": "From the adsorbed complex over the saddle. The molecule can desorb instead, so this doesn't rank gases by how readily they react. In RPBE another saddle or minimum gives a larger rise, so there the step is probably slower.", "rates": [{"celsius": 100, "log10_per_second": {"r²SCAN+rVV10": -1.5, "HSE06-D3(BJ)": 0.9, "rev-vdW-DF2": 3.2, "RPBE": null, "ωB97M-V": -4.6}, "spread_in_decades": 7.8}, {"celsius": 200, "log10_per_second": {"r²SCAN+rVV10": 1.7, "HSE06-D3(BJ)": 3.6, "rev-vdW-DF2": 5.5, "RPBE": null, "ωB97M-V": -0.7}, "spread_in_decades": 6.2}, {"celsius": 300, "log10_per_second": {"r²SCAN+rVV10": 3.9, "HSE06-D3(BJ)": 5.4, "rev-vdW-DF2": 6.9, "RPBE": null, "ωB97M-V": 1.8}, "spread_in_decades": 5.1}, {"celsius": 400, "log10_per_second": {"r²SCAN+rVV10": 5.3, "HSE06-D3(BJ)": 6.7, "rev-vdW-DF2": 8.0, "RPBE": null, "ωB97M-V": 3.6}, "spread_in_decades": 4.4}]}]}, "notes": ["Where two minima follow each other on the path, the saddle between them wasn't located. They can differ in conformation or in bonding."], "states": {"about": "All of these are r²SCAN+rVV10's, unless a key names another method. An atom's number is its place in the cell, and a bonded neighbour is any atom within about 1.3 times the sum of the covalent radii, which at a saddle can be a mere contact. Energies count from the surface before the step, with any arriving gas far away. An imaginary wavenumber is from DFT's curvature along a direction that the optimiser's model gave, so its size is a lower limit. Stiff vibrations are the harmonic ones above 1300 cm⁻¹, of the atoms around the reacting bonds alone. A slab's gap and edges are those of the whole thin slab at its k-points, surface states and underside included, so they aren't the material's own. Those points omit Γ, so they can overstate even the slab's gap, and serve only to compare states. Where a molecule has no bound empty level, its LUMO is a state of its box. The dipole is the whole cell's, and is positive where its positive end is on top.", "in_order": [{"state": "the surface before the step", "is": "a minimum", "lengths_Å": {"O117–H120": 1.0}, "stiff_vibrations_per_cm": [2971], "bonded_neighbours_Å": {"O95": "Ti77 1.94, Ti104 1.94, Ti107 1.96", "O117": "H120 1.00, Ti107 1.77", "H120": "O117 1.00"}, "bader_charges_e": {"O95": -1.2, "O117": -1.17, "H120": 0.66}, "gap_eV": {"r²SCAN+rVV10": 3.1, "HSE06-D3(BJ)": 4.25}, "band_edges_from_the_vacuum_eV": {"r²SCAN+rVV10": {"highest_filled": -8.0, "lowest_empty": -4.9}, "HSE06-D3(BJ)": {"highest_filled": -8.79, "lowest_empty": -4.54}}, "dipole_e_Å": 0.01}, {"state": "the arriving gas", "is": "a molecule of ZrCl₄", "lengths_Å": {"Zr127–Cl128": 2.32}, "bonded_neighbours_Å": {"Zr127": "Cl129 2.32, Cl128 2.32, Cl131 2.32, Cl130 2.32", "Cl128": "Zr127 2.32"}, "bader_charges_e": {"Zr127": 2.35, "Cl128": -0.59}, "homo_lumo_gap_eV": {"r²SCAN+rVV10": 5.3, "HSE06-D3(BJ)": 6.2}}, {"state": "the adsorbed complex", "is": "a minimum off the path, the lowest that was found with the gas whole, which may lie at another site", "energy_eV": -1.87, "lengths_Å": {"Zr127–Cl128": 2.4, "Zr127–O116": 2.12, "Zr127–O112": 2.17}, "stiff_vibrations_per_cm": [3165], "bonded_neighbours_Å": {"O112": "Ti108 1.88, Ti101 2.06, Zr127 2.17", "O116": "H121 0.96, Ti105 2.02, Zr127 2.12", "Zr127": "O116 2.12, O112 2.17, O113 2.21, Cl128 2.40, Cl130 2.57, Cl131 2.65, Cl129 2.66", "Cl128": "Zr127 2.40"}, "bader_charges_e": {"O112": -1.23, "O116": -1.23, "Zr127": 2.55, "Cl128": -0.62, "sum over the atoms from the gas": 0.0}, "gap_eV": {"r²SCAN+rVV10": 2.28, "HSE06-D3(BJ)": 3.27}, "dipole_e_Å": -0.31, "other_bonds_since_the_reactants": "Ti100–Cl130, Ti101–Cl129, Ti104–O119, Ti105–O123, Ti108–Cl131, O112–Zr127, O113–Zr127 and O116–Zr127 formed"}, {"state": "the path's start", "is": "a minimum", "energy_eV": -1.44, "lengths_Å": {"H120–Cl128": 3.12, "Zr127–O117": 2.09, "O117–H120": 0.96, "Zr127–O95": 4.03, "Zr127–Cl128": 2.43}, "stiff_vibrations_per_cm": [3832], "bonded_neighbours_Å": {"O95": "Ti107 1.91, Ti77 1.99, Ti104 2.00", "O117": "H120 0.96, Ti107 1.99, Zr127 2.09", "H120": "O117 0.96", "Zr127": "O117 2.09, O114 2.14, Cl129 2.38, Cl128 2.43, Cl131 2.51, Cl130 2.55", "Cl128": "Zr127 2.43"}, "bader_charges_e": {"O95": -1.2, "O117": -1.24, "H120": 0.63, "Zr127": 2.5, "Cl128": -0.65, "sum over the atoms from the gas": -0.05}, "gap_eV": {"r²SCAN+rVV10": 2.41, "HSE06-D3(BJ)": 3.38}, "dipole_e_Å": -0.39, "other_bonds_since_the_reactants": "Ti102–Cl130, Ti102–Cl131, Ti107–O115 and O114–Zr127 formed"}, {"state": "the saddle", "is": "a saddle", "energy_eV": -0.64, "lengths_Å": {"H120–Cl128": 1.64, "Zr127–O117": 2.04, "O117–H120": 1.12, "Zr127–O95": 3.99, "Zr127–Cl128": 3.47}, "angles_deg": {"O117–H120–Cl128": 160, "Zr127–Cl128–H120": 44, "H120–O117–Zr127": 104, "Cl128–Zr127–O117": 51}, "imaginary_wavenumber_per_cm": 81, "stiff_vibrations_per_cm": [1511], "bonded_neighbours_Å": {"O95": "Ti107 1.91, Ti77 1.99, Ti104 2.00", "O117": "H120 1.12, Ti107 1.91, Zr127 2.04", "H120": "O117 1.12, Cl128 1.64", "Zr127": "O117 2.04, O114 2.10, Cl131 2.34, Cl129 2.38, Cl130 2.47", "Cl128": "H120 1.64"}, "bader_charges_e": {"O95": -1.2, "O117": -1.22, "H120": 0.57, "Zr127": 2.48, "Cl128": -0.64}, "gap_eV": {"r²SCAN+rVV10": 1.97, "HSE06-D3(BJ)": 2.9}, "dipole_e_Å": -0.62, "other_bonds_since_the_reactants": "Ti102–Cl130, Ti107–O115 and O114–Zr127 formed"}, {"state": "intermediate 1", "is": "a minimum", "energy_eV": -1.85, "lengths_Å": {"H120–Cl128": 2.32, "Zr127–O117": 2.05, "O117–H120": 0.98, "Zr127–O95": 3.91, "Zr127–Cl128": 5.17}, "other_bonds_since_the_reactants": "Ti102–Cl130, Ti103–Cl128, Ti107–O115 and O114–Zr127 formed"}, {"state": "the path's end", "is": "no minimum, but the point to which the atoms were dragged", "energy_eV": -1.21, "lengths_Å": {"H120–Cl128": 1.37, "Zr127–O117": 1.97, "O117–H120": 1.6, "Zr127–O95": 3.78, "Zr127–Cl128": 4.73}, "other_bonds_since_the_reactants": "Ti102–Cl130, Ti103–Cl128, Ti107–O115 and O114–Zr127 formed"}, {"state": "the surface after the step", "is": "a minimum", "lengths_Å": {"Zr127–O117": 1.94, "Zr127–O95": 3.89}, "bonded_neighbours_Å": {"O95": "Ti107 1.94, Ti77 1.97, Ti104 1.98", "O117": "Ti107 1.84, Zr127 1.94", "Zr127": "O117 1.94, O114 2.07, Cl129 2.39, Cl131 2.39, Cl130 2.51"}, "bader_charges_e": {"O95": -1.21, "O117": -1.13, "Zr127": 2.48}, "gap_eV": {"r²SCAN+rVV10": 3.0, "HSE06-D3(BJ)": 4.13}, "band_edges_from_the_vacuum_eV": {"r²SCAN+rVV10": {"highest_filled": -8.17, "lowest_empty": -5.18}, "HSE06-D3(BJ)": {"highest_filled": -8.93, "lowest_empty": -4.8}}, "dipole_e_Å": -0.19, "other_bonds_since_the_reactants": "Ti102–Cl130, Ti107–O115 and O114–Zr127 formed"}, {"state": "the leaving gas", "is": "a molecule of HCl", "lengths_Å": {"H120–Cl128": 1.28}, "stiff_vibrations_per_cm": [2972], "bonded_neighbours_Å": {"H120": "Cl128 1.28", "Cl128": "H120 1.28"}, "bader_charges_e": {"H120": 0.29, "Cl128": -0.29}, "homo_lumo_gap_eV": {"r²SCAN+rVV10": 7.77, "HSE06-D3(BJ)": 8.29}}]}, "structures": {"about": "Positions in Å of the reacting groups and the atoms that hold them, with the vacuum along +z. The slab is periodic in its plane, so two bonded atoms may be printed a cell apart. The minima and saddles are r²SCAN+rVV10's.", "the path's start": "Ti77 5.68 1.85 13.09; O95 5.67 1.86 15.09; Ti102 3.76 -2.07 15.58; Ti104 7.57 1.48 15.54; Ti107 3.80 1.73 15.50; O114 3.83 -0.04 16.08; O117 3.79 1.93 17.47; H120 3.93 2.75 17.95; Zr127 3.97 -0.02 18.22; Cl128 5.92 0.83 19.39; Cl129 2.42 0.58 19.94; Cl130 2.33 -1.92 17.79; Cl131 5.42 -2.02 17.82", "the saddle": "Ti77 5.68 1.85 13.10; O95 5.66 1.74 15.09; Ti102 3.73 -2.08 15.45; Ti104 7.57 1.46 15.57; Ti107 3.80 1.70 15.52; O114 3.80 -0.13 16.09; O117 3.76 1.94 17.41; H120 4.43 2.52 18.09; Zr127 3.79 0.05 18.19; Cl128 5.54 2.85 19.25; Cl129 2.04 0.61 19.69; Cl130 2.84 -2.21 17.87; Cl131 5.87 -0.73 18.93", "the surface after the step": "Ti77 5.65 1.85 13.11; O95 5.65 1.70 15.07; Ti102 3.77 -2.08 15.47; Ti104 7.55 1.42 15.54; Ti107 3.77 1.73 15.56; O114 3.77 -0.12 16.10; O117 3.77 2.00 17.38; Zr127 3.77 0.21 18.14; Cl129 1.70 0.39 19.30; Cl130 3.80 -2.29 18.02; Cl131 5.84 0.42 19.31"}, "notes_on_the_results": {"doubts": ["The path's start lies 0.43 eV above the adsorbed complex. No path up to it was converged, so a higher saddle may lie there. Or a much easier way may start from that complex."]}, "run_times": ["search for the step's paths with the learned potential PET-MAD and D3(BJ) (131 atoms): 7,282 s on 16 vCPUs (AMD EPYC).", "first guesses at the step's saddles with the learned potential PET-MAD and D3(BJ) (131 atoms): 517 s on 16 vCPUs (AMD EPYC).", "searches for saddles and their ends with a learned potential, and not DFT, 3 runs (131 atoms): 41 to 285 s each on one shared H100.", "relaxations with a learned potential, and not DFT, 2 runs (129 to 131 atoms): 23 to 45 s each on one shared H100.", "checks of the proposed structures with the learned potential PET-MAD and D3(BJ), 2 runs (131 atoms): 77 to 643 s each on 8 vCPUs (AMD EPYC).", "r²SCAN+rVV10 relaxation in our DFT code, with the learned potential PET-MAD choosing the steps, 12 runs (126 to 131 atoms): 74 to 366 s each on 16 vCPUs (AMD EPYC, AMD EPYC 9755, Intel Xeon).", "r²SCAN+rVV10 single point in our DFT code, with a search for lower electronic states, 16 runs (126 to 131 atoms): 214 to 714 s each on 16 vCPUs (AMD EPYC, AMD EPYC 9755, Intel Xeon).", "r²SCAN+rVV10 relaxation of a molecule in our DFT code, with the learned potential PET-MAD choosing the steps, 2 runs (2 to 5 atoms): 16 to 19 s each on 8 vCPUs (AMD EPYC, Intel Xeon).", "r²SCAN+rVV10 single point of a molecule in our DFT code, with a search for lower electronic states, 4 runs (2 to 5 atoms): 25 to 92 s each on 8 vCPUs (AMD EPYC, Intel Xeon).", "r²SCAN+rVV10 search for saddles and their ends in our DFT code, with the learned potential PET-MAD choosing the steps (131 atoms): 15,983 s on 16 vCPUs (Intel Xeon).", "search for the lowest product with the learned potential PET-MAD and D3(BJ) (131 atoms): 587 s on 16 vCPUs (Intel Xeon).", "relaxations with the learned potential PET-MAD and D3(BJ) (129 atoms): 110 s on 16 vCPUs (Intel Xeon).", "rev-vdW-DF2 single point in our DFT code, with a search for lower electronic states, 2 runs (126 to 129 atoms): 97 to 155 s each on 16 vCPUs (AMD EPYC, Intel Xeon).", "RPBE single point in our DFT code, with a search for lower electronic states, 2 runs (126 to 129 atoms): 88 to 182 s each on 16 vCPUs (AMD EPYC, Intel Xeon 6975P-C).", "HSE06-D3(BJ) single point in our DFT code, with a search for lower electronic states (129 atoms): 37 s on one H100.", "ωB97M-V single point in our DFT code, with a search for lower electronic states (129 atoms): 104 s on one H100.", "r²SCAN+rVV10 single point in our DFT code, with a search for lower electronic states, 2 runs (126 to 129 atoms): 476 to 571 s each on 32 vCPUs (Intel Xeon).", "rev-vdW-DF2 single point of a molecule in our DFT code, with a search for lower electronic states, 2 runs (2 to 5 atoms): 18 to 47 s each on 8 vCPUs (AMD EPYC, Intel Xeon).", "RPBE single point of a molecule in our DFT code, with a search for lower electronic states, 2 runs (2 to 5 atoms): 8 to 20 s each on 8 vCPUs (AMD EPYC, Intel Xeon).", "HSE06-D3(BJ) single point of a molecule in our DFT code, with a search for lower electronic states, 2 runs (2 to 5 atoms): 18 to 33 s each on 8 vCPUs (AMD EPYC, Intel Xeon).", "ωB97M-V single point of a molecule in our DFT code, with a search for lower electronic states, 2 runs (2 to 5 atoms): 43 to 106 s each on 8 vCPUs (AMD EPYC, Intel Xeon).", "HSE06-D3(BJ) single point in our DFT code, with a search for lower electronic states (126 atoms): 38 s on one H200.", "ωB97M-V single point in our DFT code, with a search for lower electronic states (126 atoms): 80 s on one H200.", "rev-vdW-DF2 single points on 4 structures in our DFT code, with a search for lower electronic states (131 atoms): 1,053 s on 16 vCPUs (AMD EPYC 9755).", "RPBE single points on 4 structures in our DFT code, with a search for lower electronic states (131 atoms): 900 s on 16 vCPUs (AMD EPYC 9755).", "HSE06-D3(BJ) single points on 4 structures in our DFT code, with a search for lower electronic states (131 atoms): 12,196 s on 16 vCPUs (AMD EPYC 9755).", "a run of our DFT code that needed more memory (129 atoms): 2,935 s on 16 vCPUs (AMD EPYC 9755).", "ωB97M-V single points on 4 structures in our DFT code, with a search for lower electronic states (131 atoms): 402 s on one H100.", "r²SCAN+rVV10 single points on 4 structures in our DFT code, with a search for lower electronic states (131 atoms): 2,901 s on 32 vCPUs (AMD EPYC 9755).", "r²SCAN+rVV10 force constants by finite differences in our DFT code, 5 runs (126 to 131 atoms): 1,277 to 3,212 s each on 16 vCPUs (AMD EPYC, AMD EPYC 9755, Intel Xeon).", "r²SCAN+rVV10 force constants by finite differences in our DFT code, 2 runs (2 to 5 atoms): 56 to 84 s each on 8 vCPUs (AMD EPYC, Intel Xeon).", "search for paths from the adsorbed complex with the learned potential PET-MAD and D3(BJ) (131 atoms): 4,965 s on 8 vCPUs (AMD EPYC 9755).", "r²SCAN+rVV10 search for a saddle in our DFT code, with the learned potential PET-MAD choosing the steps (131 atoms): 408 s on 16 vCPUs (AMD EPYC 9755)."]}